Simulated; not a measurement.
{"formula": "RbCd(NO2)3", "space_group": "R3", "property": "lattice thermal conductivity", "of": {"temperature_K": 300}, "method": {"name": "the phonons' Boltzmann equation with three-phonon, four-phonon and isotope scattering, and wave-like tunnelling between branches, on forces from r²SCAN", "program": "The DFT code, phono3py 4.13 and FourPhonon 1.3, with our own scripts for the force constants", "known_error": "In our tests near 300 K, some in PBEsol, crystals that were too anharmonic for this method or had imaginary modes came out at 0.3 to 4 times the measured value."}, "notes": ["An element's sites are numbered in the order in which the structure lists them.", "Wavevectors q are in the reciprocal axes of the conventional cell.", "The remaining notes are on the crystal's structure and ground state.", "The gap in r²SCAN is typically 20 to 30% too narrow, by our tests."], "caution": "Some of these results are doubtful; see the notes after them.", "values": {"conductivity_W_per_m_K": null}, "structure": {"cell": {"a": 7.627, "c": 9.189}, "sites": [["Rb", "3a", 0, 0, 0], ["Cd", "3a", 0, 0, 0.4649], ["N", "9b", 0.1719, 0.3877, 0.3082], ["O", "9b", 0.0032, 0.2339, 0.2833], ["O", "9b", 0.1091, 0.7329, 0.4137]], "relaxed_in": "r²SCAN", "starting_structure": "a measured one from the Crystallography Open Database"}, "ground_state": {"method": "r²SCAN", "program": "dft", "energy_above_hull_meV_per_atom": 98, "magnetic_order": "none"}, "notes_on_the_results": {"notes": ["The conductivity isn't settled, since the calculation gives its phonons a mean width of 41.7% of their frequencies, counting none as over 100%, which is too wide for the method, whose limit is 8%. That width may be the method's error, since the crystal has stiff bonds, with phonons up to 1394 cm⁻¹, and where such bonds swing, as in a molecular ion, this method can overstate four-phonon scattering. Without four-phonon scattering, whose calculated rates are unsure once they are so high, the mean width would be 6.0%. The fitted force constants give no imaginary phonon.", "The solution itself came to 0.82 W/(m K), as a mean over directions. That and the figures below may be far off, and count as no values. In our tests, crystals that were too anharmonic mostly came out at 0.4 to 0.9 times their measured conductivities, but CuI at 4 times. The force constants were fitted to the forces in 128 randomly displaced supercells, with Born charges found by perturbation theory with r²SCAN.", "By direction, the solution came to 0.81 W/(m K) in the plane of a and b, and 0.85 along c.", "The heat capacity is 2.12 MJ/(m³ K). In displacements as large as classical thermal motion's, the cubic forces are 15% of the harmonic ones. The strongest bonds set that figure, which says little of a loosely held atom. Over all the modes, most of which carry little heat, the phonons' widths are on average 41.7% of their frequencies, and would be 6.0% without four-phonon scattering. Four-phonon collisions make 35% of the scattering of those that carry the heat.", "Half of the heat is carried by phonons below 34 cm⁻¹, and nine tenths below 73, in a spectrum that reaches 1394 and whose widest gap runs from 409 to 855. Half is carried by free paths of over 5.0 nm, in modes that hold 0.60% of the heat capacity. Half is carried by phonons that are faster than 1.9 km/s, and half by those that live longer than 2.2 ps. These medians follow whichever modes still carry the heat, so more scattering can raise them.", "By frequency, in steps of 20 cm⁻¹ from zero, the shares of the heat are 21, 36, 27, 8, 2, 0, 0 and 0%, with 5% above 160. By branch, counted from the lowest at each wavevector, the first 6 carry 30, 28, 28, 5, 2 and 0%, and the other 27 together 6%.", "These are the 8 modes with the largest shares of the heat on this mesh of 735 wavevectors, each with its number of equivalent wavevectors, its frequency, speed and lifetime, and their joint share: branch 3 at q = (1/7, 0, 0), ×6, 26 cm⁻¹, 3.6 km/s, 5.7 ps, 8.6%; branch 2 at q = (1/7, 0, 0), ×6, 17 cm⁻¹, 2.5 km/s, 7.4 ps, 5.3%; branch 1 at q = (1/7, 0, 0), ×6, 13 cm⁻¹, 1.9 km/s, 11 ps, 4.7%; branch 3 at q = (0, 0, 1/5), ×2, 26 cm⁻¹, 3.5 km/s, 7.9 ps, 4.4%; branch 3 at q = (0, 1/7, 1/5), ×6, 38 cm⁻¹, 3.5 km/s, 2.8 ps, 3.6%; branch 1 at q = (1/7, 0, 1/5), ×6, 18 cm⁻¹, 1.8 km/s, 7.0 ps, 2.5%; branch 1 at q = (0, 1/7, 1/5), ×6, 17 cm⁻¹, 1.8 km/s, 6.8 ps, 2.4%; branch 3 at q = (1/7, 0, 1/5), ×6, 40 cm⁻¹, 3.5 km/s, 1.9 ps, 2.4%. The modes nearest Γ also stand for the longer waves that the mesh misses, so their shares, and those of the lowest frequencies, depend on the mesh. The four-phonon rates are sampled at random, so the lifetime and share of a mode that is scattered mostly that way can be far off.", "It would be 33% higher without four-phonon scattering, the same with one isotope of each element, and the same by relaxation times. Tunnelling between modes gives 60% of it, or 0.50 W/(m K), which is left out of the shares of the heat above. Our own correction for the longest sound waves, which phono3py's mesh samples poorly, gives 7% of the conductivity. In grains of 100 nm, whose walls scatter every phonon, it is 0.79 W/(m K), or 96% as much. That includes 0.50 W/(m K) of tunnelling, which was calculated again with the walls' scattering added to the modes' widths. Of the heat in those grains, tunnelling aside, half is carried below 38 cm⁻¹ and nine tenths below 74, and the lowest three branches carry 85%. With tunnelling, the conductivity within such a grain is 0.78 W/(m K) along a, 0.78 along b and 0.81 along c. Tunnelling isn't calculated again for the mean values without four-phonon scattering and with one isotope of each element, but is held at 0.50 W/(m K).", "By the fitted force constants, the lowest optical mode at Γ is 66 cm⁻¹, moving the atoms mostly perpendicular to c, with 61% of its kinetic energy on Rb, 22% on Cd and 14% on O; and the lowest mode of the waves that double the cell, at q = (1/2, 0, 1/2), is 45 cm⁻¹, moving the atoms mostly perpendicular to c, with 60% of its kinetic energy on Cd, 24% on O (13% on O1 and 10% on O2) and 10% on N. A mode can be low because its atoms are heavy, so these shares needn't show which atom is held most loosely.", "At 300 K its phonons are strongly damped. Heat then also shifts their frequencies, which is left out, and can change the value by a third or more. The widths and the four-phonon share may be too high, and the conductivity too low, since the crystal has stiff bonds, with phonons up to 1394 cm⁻¹, and where such bonds swing, as in a molecular ion, this method can overstate four-phonon scattering.", "A separate calculation of its harmonic spectrum, by frozen waves, found no imaginary mode at its own wavevectors.", "The remaining notes are on the crystal's structure and ground state.", "Learned potentials relaxed some other structures of this formula and put them higher, and DFT didn't calculate them, so one may still be lower."]}, "run_times": {"this_property": ["Drawing of randomly displaced supercells: 2 s on 4 vCPUs (AMD EPYC).", "r²SCAN single point, 122 runs: from 8 s (33 atoms, 6 k-points) to 21 s (44 atoms, 2×2×2 k-mesh) on 4 vCPUs (AMD EPYC), summing to 29 min.", "r²SCAN single point, 10 runs: from 8 s to 16 s (both of those: 55 atoms, 9 k-points) on 16 vCPUs, summing to 98 s.", "r²SCAN DFPT permittivity and Born charges with their ground state (11 atoms, 108 k-points, further k-points of its own for the field's response): 9 s on 16 vCPUs (AMD EPYC).", "phono3py and FourPhonon, phonon Boltzmann transport with three-phonon scattering and randomly sampled four-phonon processes, after a fit of force constants to given forces (11 atoms, 735 three-phonon q-points): 3.6 min on 16 vCPUs (AMD EPYC).", "Together these used 3.3 vCPU-hours."]}}